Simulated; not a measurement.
{"formula": "GeTa2O6", "space_group": "Cc", "property": "point defect", "of": {"defect": "Ta on Ge's site"}, "method": {"name": "DD-RSH-CAM supercell at one k-point, with the atoms held where r²SCAN left them after a search in PBEsol, and corrected for its size", "program": "VASP 6.6.1, with our DFT code for the band gap and the permittivities, and pydefect 0.10.1 for the correction"}, "notes": ["Charges from +3 to −1 were calculated, in a supercell of 72 atoms whose images lie 10.4 Å apart. There, at one mean-value k-point, away from Γ, VASP relaxed 17 defect structures with PBEsol, and then, with r²SCAN, the best at each charge that the defect held. A relaxation stops, often at its first step in the second functional, once it is predicted to gain under 4 meV more in the first or 8 meV in the second, and that gain is counted. One that runs out of steps may have up to 50 meV left. The size correction (after Kumagai and Oba) uses a static permittivity of 20 to 45 by axis.", "VASP then ran DD-RSH-CAM on five of the defect's structures and on the perfect cell, with the atoms held. Those are the states that were stable in r²SCAN or might become so, with any other spin that lay lowest in PBEsol but that neither of the two could hold, and the hybrid hasn't tested any other charge. The valence-band top is the perfect cell's highest level, moved by r²SCAN's step from its k-point to the true top, and the gap of 3.8 eV is DD-RSH-CAM's by our DFT code. These values leave out spin–orbit coupling, which narrows the ground state's gap by 0.05 eV. DD-RSH-CAM's share of exact exchange falls from 100% at short range to 19% at long range, which is the inverse of the crystal's electronic permittivity, and is half way between at 0.4 Å. Where a band edge is made of d levels whose shell isn't full, DD-RSH-CAM's gap can be far too wide: by 1 to 3 eV in the monoxides from MnO to NiO (Liu et al., 2020, J. Phys.: Condens. Matter 32, 015502). In our tests it is 0.7 eV too wide in TiO₂, whose shell is empty, and in LiCoO₂, whose cobalt has no moment, it is 6.5 eV where HSE06 gives 4.2.", "Where Ta has a partly filled d or f shell, its levels are less sure, since its structures and spins come from semilocal functionals, and a hybrid too can misplace such a shell.", "Only the nearest neighbours are listed, so longer bonds may be left out.", "The remaining notes are on the crystal's structure and ground state.", "The gap in r²SCAN is typically 20 to 30% too narrow, by our tests."], "caution": "Some of these results are doubtful; see the notes after them.", "structure": {"cell": {"a": 16.9, "b": 4.856, "c": 5.547, "beta": 90.03}, "sites": [["Ge", "4a", 0, 0.1912, 0], ["Ta", "4a", 0.1637, 0.2474, 0.3718], ["Ta", "4a", 0.3268, 0.2544, 0.0341], ["O", "4a", 0.0618, 0.0775, 0.2991], ["O", "4a", 0.1348, 0.4578, 0.6354], ["O", "4a", 0.2103, 0.0627, 0.0495], ["O", "4a", 0.2738, 0.436, 0.3448], ["O", "4a", 0.3502, 0.044, 0.7607], ["O", "4a", 0.4235, 0.4244, 0.0804]], "relaxed_in": "r²SCAN", "starting_structure": "a guess, made by putting other elements into another crystal's structure, and relaxing or resizing it with learned potentials"}, "values": {"host_band_gap_eV": 3.85, "stable_charges": [3, 2, 0, -1], "transition_levels": [{"charges": "+3/+2", "above_valence_band_eV": 1.86, "below_conduction_band_eV": 1.99}, {"charges": "+2/0", "above_valence_band_eV": 2.81, "below_conduction_band_eV": 1.04}, {"charges": "0/-1", "above_valence_band_eV": 3.19, "below_conduction_band_eV": 0.66}]}, "ground_state": {"method": "r²SCAN", "program": "our DFT code", "energy_above_hull_meV_per_atom": 18, "magnetic_order": "none"}, "notes_on_the_results": {"notes": ["As the Fermi level rises through the gap, the defect's charge goes from +3 to +2, then 0, then −1. (+3/+2) lies 1.86 eV above the valence-band top and 1.99 eV below the conduction-band bottom. (+2/0) lies 2.81 eV above the valence-band top and 1.04 eV below the conduction-band bottom. It takes more than one electron at once (negative U), and there the charge +1 lies 0.43 eV higher. (0/−1) lies 3.19 eV above the valence-band top and 0.66 eV below the conduction-band bottom.", "Counting from the valence-band top, the study from r²SCAN's energies, in HSE06's gap of 3.3 eV, has (+3/+2) at 1.79 eV; (+2/0) at 2.48 eV; (0/−1) at 2.80 eV. That puts (+3/+2) 1.51 eV, (+2/0) 0.82 eV and (0/−1) 0.50 eV below HSE06's conduction-band bottom.", "At a charge of +3, it has 4 O at 1.80 to 2.18 Å, where Ge had 3 O at 1.88 to 2.04 Å, and one O atom has moved 0.7 Å towards the defect's site. At a charge of +2, with one unpaired electron and 88% of the atoms' spin on one Ta, it has 3 O at 1.85 to 2.01 Å, where Ge had 3 O at 1.88 to 2.04 Å. At a charge of 0, with one unpaired electron and 70% of the atoms' spin on one Ta, it has 4 O at 1.92 to 2.18 Å, where Ge had 3 O at 1.88 to 2.04 Å, and lies 0.6 Å off the site. At a charge of −1, it has 4 O at 1.93 to 2.13 Å, where Ge had 3 O at 1.88 to 2.04 Å, and lies 0.7 Å off the site.", "At a charge of +3, DD-RSH-CAM leaves a force of 1.6 eV/Å, net of any in the perfect cell, on an atom, so that state might gain up to some tenths of an eV by relaxing."], "on_the_method": {"known_error": "This sort of defect wasn't checked systematically, but donors' levels deeper than 0.1 eV were 0.4 eV from measured ones on average, and anion vacancies' 0.2 eV."}}, "run_times": {"this_property": ["Our DFT code, r²SCAN DFPT permittivity and Born charges with their ground state (18 atoms, 72 k-points, further k-points of its own for the field's response): 17 s on 16 vCPUs (AMD EPYC).", "Our DFT code, RPA@r²SCAN dielectric matrix at one q-point with its ground state (18 atoms, 6 k-points, 949 empty bands, 150 eV screening cutoff): 65 s on 16 vCPUs (Intel Xeon).", "Our DFT code, DD-RSH-CAM single point (18 atoms, 36 k-points): 86 s on 16 vCPUs (Intel Xeon).", "Our DFT code, DD-RSH-CAM's screened stand-in single point with band energies (18 atoms, 36 k-points, bands at 3 k-points): 58 s on 16 vCPUs (AMD EPYC).", "Our DFT code, r²SCAN single point (18 atoms, 36 k-points): 17 s on 4 vCPUs (Intel Xeon).", "Our DFT code, HSE06 single point with band energies (18 atoms, 36 k-points, bands at 3 k-points): 93 s on 16 vCPUs (Intel Xeon).", "Our DFT code, r²SCAN single point with band energies (18 atoms, 100 k-points, bands at 4 k-points): 64 s on 4 vCPUs (Intel Xeon).", "Our DFT code, r²SCAN DFPT Γ-point phonons, permittivity and Born charges with their ground state (18 atoms, 72 k-points, further k-points of its own for the field's response): 71 s on 16 vCPUs (AMD EPYC).", "pydefect, finite-size charge corrections, 22 runs: 2 to 3 s each on 4 vCPUs, summing to 47 s.", "Its runs, timed or not, include those on the perfect crystal, and the semilocal search for the defect's structures."]}}